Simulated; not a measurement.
{"formula": "Mg10Si3O14(OH)4", "space_group": "Pnnm", "property": "the elastic constants, and the bulk, shear and Young's moduli", "method": {"name": "small strains, starting from the crystal as relaxed in PBE", "program": "our DFT code", "run_in": "PBE", "as_run": ["Our DFT code strained the relaxed crystal, in PBE."], "in_general": "The cell is strained slightly along each independent direction, its atoms are relaxed, and the elastic constants are read from the stresses, in the ground state's own method and magnetic order. The moduli are Hill's means for a dense polycrystal at 0 K. They say how a perfect crystal gives at first, and nothing of when it yields or breaks. Our DFT code, VASP or ABINIT gives the forces and stresses, and our own scripts fit the constants to them. Outside our DFT code they also relax the atoms, and they correct VASP's stress for its cutoff."}, "notes": ["Our DFT code strained the relaxed crystal, in PBE."], "structure": {"cell": {"a": 5.163, "b": 14.127, "c": 8.822}, "sites": [["Mg", "4e", 0, 0, 0.3414], ["Mg", "4f", 0, 0.5, 0.3218], ["Mg", "4g", 0.3312, 0.1745, 0], ["Mg", "8h", 0.1578, 0.823, 0.1763], ["H", "8h", 0.0802, 0.1912, 0.3982], ["Si", "2a", 0, 0, 0], ["Si", "4g", 0.0148, 0.3766, 0], ["O", "4g", 0.0085, 0.259, 0], ["O", "4g", 0.2928, 0.5864, 0], ["O", "4g", 0.304, 0.9209, 0], ["O", "8h", 0.0194, 0.2471, 0.3416], ["O", "8h", 0.1444, 0.0733, 0.1449], ["O", "8h", 0.1679, 0.4138, 0.1562]], "relaxed_in": "PBE", "starting_structure": "a published one from the Crystallography Open Database, whose coordinates are uncertain"}, "values": {"bulk_modulus_in_GPa": 136, "shear_modulus_in_GPa": 86, "Young's_modulus_in_GPa": 213}, "notes_on_the_results": {"notes": ["Elastic constants in GPa (atoms relaxed under strains of about 1%, x along a and y in the plane of a and b): C₁₁ = 250, C₁₂ = 60.9, C₁₃ = 87.6, C₂₂ = 278, C₂₃ = 68.7, C₃₃ = 258, C₄₄ = 79.4, C₅₅ = 86.2, C₆₆ = 78.4.", "A polycrystal, by Hill's mean: bulk modulus 136 GPa, shear modulus 86.2 GPa, Young's modulus 213 GPa, Poisson's ratio 0.24."]}, "run_times": {"this_calculation": ["Our DFT code, PBE relaxation in a fixed cell for the elastic constants, 7 runs (70 atoms, 30 k-points): from 16 s (1 step) to 61 s (5 steps) on 16 vCPUs (AMD EPYC), summing to 4.5 min."]}}